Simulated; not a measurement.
{"formula": "YMgSb2", "space_group": "P4/nmm", "property": "magnetic ground state among collinear orders", "method": {"name": "r²SCAN+rVV10", "program": "dft", "known_error": "On metals with no moment on V to Ni or in an f shell in our tests, it told rightly whether a magnet has a net moment or is an antiferromagnet in 4 of 7, gave moments to 7 of 18 that have no magnetic order, and made weak magnets' moments several times too large. Its competing phases and elements may have used any of our builds. Put on one zero, their energies agreed within 0.13 meV per atom in nine of ten, but about one magnetic run in fifty ended in another state."}, "notes": ["The moments are spins alone, and a site's is that within a sphere whose radius is about 0.4 of its atom's shortest bond.", "A label such as Sb2 counts that element's sites, in the structure's order.", "The values leave out spin–orbit coupling."], "caution": "Some of these results are doubtful; see the notes after them.", "values": {"magnetic_order": "antiferromagnetic", "kind_of_order_is_decided_in_this_method": true, "net_moment_μB_per_formula_unit": 0.0, "site_moments_μB": {"Y": [0.13, -0.13], "Mg": [0.03, -0.03], "Sb2": [0.03, -0.03]}, "list_of_orders": [{"order": "the ground state's order (spins opposed in all of the Y–Y pairs at 5.59 Å and none at 6.90 Å)", "energy_meV_per_magnetic_atom": -5.1}, {"order": "parallel spins", "energy_meV_per_magnetic_atom": 0}, {"order": "spins opposed in none of the Y–Y pairs at 5.59 Å and all at 6.90 Å", "energy_meV_per_magnetic_atom": 17.4}, {"order": "spins opposed in all of the Y–Y pairs at 5.59 Å and all at 6.90 Å", "energy_meV_per_magnetic_atom": 19.5}]}, "structure": {"origin_choice": 2, "cell": {"a": 4.342, "c": 10.851}, "sites": [["Y", "2c", 0.25, 0.25, 0.2846], ["Mg", "2a", 0.75, 0.25, 0], ["Sb", "2b", 0.75, 0.25, 0.5], ["Sb", "2c", 0.25, 0.25, 0.8201]], "relaxed_in": "r²SCAN+rVV10", "starting_structure": "a calculated one from the Alexandria database"}, "ground_state": {"method": "r²SCAN+rVV10", "program": "dft", "energy_above_hull_meV_per_atom": 122}, "notes_on_the_results": {"notes": ["By their coarse meshes of k-points, the list's energies can be several meV off.", "Spins are parallel out to 4.34 Å, and opposed in all of the Y–Y pairs at 5.59 Å and in none at 6.14 Å. Each spin is spread over several atoms or lies between them. The spin density's absolute value adds up to 0.52 μB per formula unit, and the moments within atomic spheres, without their signs, to 0.18. The state that counts as parallel spins has a net moment of 0.49 μB per formula unit. DFT often gives a metal weak moments that the real one lacks, so this one's may not be real.", "This is the lowest state found from 11 collinear starts. The list's distances and energies, per Y, are from rougher runs with fewer k-points, on the structure relaxed from parallel spins. With the full k-points, and relaxed only where that promised a gain, this state lies 3.1 meV per Y below parallel spins. Relaxing this order promised next to no gain, so its structure is the one to which the parallel start relaxed. Most of the moment lies outside the spheres of the atoms that count as magnetic, so these energies aren't couplings between those atoms' spins. The list leaves out the starts that lost their opposed spins, or that were compared only on other k-points. On the structure relaxed from parallel spins, this order lies 3.1 meV per Y below them with the full k-points, and 2.7 below them with a finer mesh."]}}